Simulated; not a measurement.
{"property": "capture of carriers at a defect's level", "host": "wurtzite GaN", "formula": "GaN", "space_group": "P6_3mc", "defect": "Cd on a site of Ga next to Mg on a site of Ga", "symbol": "Cd_Ga–Mg_Ga", "level": "(0/-1)", "series": ["Capture at the levels of Cd_Ga–Mg_Ga in wurtzite GaN", "Capture at the (0/-1) level of Cd_Ga in wurtzite GaN, alone and with a neighbouring defect", "Capture at the (0/-1) level of Mg_Ga in wurtzite GaN, alone and with a neighbouring defect"], "method": "Every value is calculated by DFT, and not measured, in our plane-wave PAW DFT code. Each is under its method's name: the screened hybrid HSE06; DD-r²SCAN, which is r²SCAN with a share of 1/ε∞ = 0.184 of unscreened exact exchange; the middle-range hybrid HISS; or plain r²SCAN, whose gap is too narrow. The cell has 156 sites, on r²SCAN's lattice, with one mean-value k-point and smooth cutoffs centred on 480 eV (HSE06 and HISS) and 510 eV (DD-r²SCAN and r²SCAN). Each charge's start came from a search of many sites, shapes and spins in r²SCAN and HSE06, on an earlier build. HSE06 relaxed those starts. To find two states that a downhill path joins, one charge's structure is then given the other charge and relaxed. Each method relaxed both states at those spins, and followed each along the line through the minima, with closed shells kept unpolarised. Lower electronic states were searched for at both minima's structures, and not at the other points. The points take a looser SCF tolerance than the default, which moved a test's energy by under 0.2 meV. Where the carrier leaves its orbital on the defect, the difference of the two curves is extended as a straight line. Levels have Kumagai and Oba's correction (Phys. Rev. B 89, 195205), and count from that method's own band edges. The ions beyond the cell are added, as a second vibration that a point charge displaces, to the relaxation energies, Huang–Rhys factors, light, barriers and cross-sections. Cross-sections follow Alkauskas, Yan and Van de Walle (Phys. Rev. B 90, 075202), on each method's anharmonic curves. All take HSE06's electron–phonon coupling with the bands within 26 meV of the edge, uncorrected for the cell's charge, and a point charge's Sommerfeld factor at HSE06's harmonic mean mass. That analysis is by our own code. There is no spin–orbit coupling, dispersion term, vibrational entropy or narrowing of the gap by vibrations.", "lab_check": {"result": "This kind missed most of the marks that were set before it was compared with measurements. Only its levels passed. The figures are HSE06's, mostly for Si, Ge and GaN, and no gate oxide or silicon nitride was checked.", "levels": "Passed in HSE06 and DD-r²SCAN, and missed in the other two. 55 of 57 were found, and missed by 0.13 eV on average (10% of the gap), and by up to 0.67. DD-r²SCAN's missed by 0.13, HISS's by 0.18 and r²SCAN's by 0.28. Differences within a host missed by 0.14 eV, which is 90% of their mean size, though those over 0.2 eV had the right sign in 93% of pairs. The only three in oxides (Ga₂O₃ and ZnO) were all about 0.4 eV too shallow (34 to 71% of their depth). HSE06's gaps of GaN and AlN are 8% too narrow, and the other hybrids' 5 to 16% too wide. Oxides' gaps may be further off.", "relaxation_energies": "Missed. 20 were too large by 0.17 eV on average (53% of the measured mean), as an offset and not a factor, and the other hybrids' were larger still. In GaN about 0.07 eV of that comes from how the measured ones are defined. Changes within a host were good to 28%, and those over 0.1 eV had the right sign in 96% of pairs. Ten phonon energies were 37% too low, largely as they leave out the ions beyond the cell.", "light": "Missed. All 16 energies were too low, by 0.45 eV on average (17%; DD-r²SCAN's missed by 12% and HISS's by 11%) and by up to 1.3 in ZnO, though changes over 0.2 eV within a host all had the right sign. Ten widths in GaN were within 11% on average, but their order was unreliable.", "cross_sections": "Missed badly. 30 of 44 got a value. The 16 that release under three times their relaxation energy were off by a median factor of 10, and by up to 10⁵. The other 14 were off by a median factor of about 6,000, and by up to 10¹⁰ or more, nearly all too low, as were all 7 at attractive centres.", "barriers": "Missed. The cross-sections' own had a value for only 11, which missed by 0.02 eV on average, or as much as their size. Of the 16 classical barriers on the curves, 8 were under 0.1 eV, and the rest were 0.12 to 2.3 eV. So a high barrier or a small cross-section here doesn't show that the real capture is slow."}, "known_error": "A random sample, of 69 levels of 25 defects, was repeated in HSE06 in a cell about twice as large, at one k-point. In gaps over 2 eV the levels moved by 0.3% of the gap on average, the relaxation energies by 1.5% of their mean and the barriers by 5% of theirs. In narrower gaps those were 1.3%, 7% and 27%, the last mostly in a few cases. Cross-sections typically moved under twofold, but at worst by over 10⁵ (in Ge). By the later, fuller set of those repeats, about one in nine distances between the minima, and one in seven Huang–Rhys factors, moved by 10% or more. Searching 26 crossings in all coordinates changed their barriers by about 20% of their mean, and lowered 5 by over 0.1 eV. In a small cell, VASP's HSE06 repeated 172 sums of the two relaxation energies to 0.3% of their mean in the wider gaps, and to 0.5% in the narrower. In one more it ended in another electronic state, and was 55% higher. A barrier that rests on an extended curve is rough. Searching 61 defects again, with three times the random moves, found a lower state at 7 of their 183 stable charges (4%).", "definitions": "Q is the mass-weighted distance along the straight line from the higher charge's minimum (x = 0) to the lower's (x = 1). A charge's relaxation energy is its energy at the other's structure above its own minimum. Its phonon energy is from the cell's curvature along Q about that minimum, and its Huang–Rhys factor counts the phonons in its relaxation. A barrier on the curves is the least classical energy at which the two states meet, with the carrier at its band's edge. Tunnelling or a crossing off the line can make a real activation energy far lower, and a repulsive centre's field adds to it. Marcus's is (released − λ)²/4λ, for the mean relaxation energy λ, where the two are within twofold. A capture is inverted if it releases more than the final charge's relaxation energy. Light's energies are vertical ones, between the level and that band's edge. They're given where they lie in the gap and both charges keep the carrier on the defect, and don't show that it glows. A width is at half height, for a Gaussian. It takes one vibration along the line for all those in the cell, and so is narrower than they would give wherever soft and stiff ones both take part. A cross-section is for direct capture by many phonons alone, into one final structure, and is the coefficient over √(3kT/m), with the density-of-states mass. It leaves out capture through excited or hydrogen-like states, other vibrations, Auger capture and light, so a real one can be far larger. The carrier is taken to be in its band, though many oxides trap holes by themselves. A host's atom between the sites, with an empty site beside it, has sometimes just swung aside by about 1 Å, with its bonds whole. A small v is a vacancy.", "band_gap_eV": {"HSE06": 3.21, "DD-r²SCAN": 3.69, "HISS": 4.06, "r²SCAN": 2.36}, "level_above_valence_band_eV": {"HSE06": 0.36, "DD-r²SCAN": 0.59, "HISS": 0.59, "r²SCAN": 0.2}, "distance_between_the_minima_u½Å": {"HSE06": 1.24, "DD-r²SCAN": 1.39, "HISS": 1.69, "r²SCAN": 0.54}, "longest_move_of_an_atom_Å": {"HSE06": 0.06, "DD-r²SCAN": 0.07, "HISS": 0.09, "r²SCAN": 0.02}, "part_of_each_relaxation_energy_from_ions_beyond_the_cell_eV": 0.14, "states": [{"charge": 0, "net_spin_μB": 2, "structure_in_HSE06": "One Mg lies on a 4-fold site of Ga, with 4 N at 2.02 to 2.06 Å. One Cd lies on a 4-fold site of Ga, with 4 N at 2.12 to 2.21 Å. Those two atoms are 3.27 Å apart.", "relaxation_is_a_rough_one_from_an_extended_curve_in": "HSE06 and DD-r²SCAN", "relaxation_energy_eV": {"HSE06": 0.27, "DD-r²SCAN": 0.31, "HISS": 0.46, "r²SCAN": 0.17}, "phonon_energy_meV": {"HSE06": 28, "DD-r²SCAN": 29, "HISS": 32, "r²SCAN": 26}, "Huang_Rhys_factor": {"HSE06": 6.0, "DD-r²SCAN": 7.3, "HISS": 11.0, "r²SCAN": 2.5}}, {"charge": -1, "net_spin_μB": 1, "structure_in_HSE06": "One Mg lies on a 4-fold site of Ga, with 4 N at 2.02 to 2.06 Å. One Cd lies on a 4-fold site of Ga, with 4 N at 2.14 to 2.25 Å. Those two atoms are 3.22 Å apart.", "relaxation_energy_eV": {"HSE06": 0.37, "DD-r²SCAN": 0.44, "HISS": 0.61, "r²SCAN": 0.18}, "phonon_energy_meV": {"HSE06": 36, "DD-r²SCAN": 37, "HISS": 38, "r²SCAN": 32}, "Huang_Rhys_factor": {"HSE06": 8.0, "DD-r²SCAN": 9.7, "HISS": 14.0, "r²SCAN": 2.7}}], "electron_capture": {"reaction": "Cd_Ga–Mg_Ga(0) + e⁻ → Cd_Ga–Mg_Ga(-1)", "centre": "neutral", "energy_released_eV": {"HSE06": 2.85, "DD-r²SCAN": 3.1, "HISS": 3.47, "r²SCAN": 2.17}, "barrier_rests_on_an_extended_curve_in": "HSE06, DD-r²SCAN, HISS and r²SCAN", "barrier_on_the_curves_eV": {"HSE06": "over 2.5", "DD-r²SCAN": "over 2.5", "HISS": "over 2.5", "r²SCAN": "over 2.5"}, "Marcus's_barrier_eV": {"HSE06": "over 2.5", "DD-r²SCAN": "over 2.5", "HISS": "over 2.5", "r²SCAN": "over 2.5"}, "emitted_light_eV": {"HSE06": 2.48, "DD-r²SCAN": 2.65, "HISS": 2.86, "r²SCAN": 1.99}, "its_width_at_0_K_eV": {"HSE06": 0.36, "DD-r²SCAN": 0.38, "HISS": 0.42, "r²SCAN": 0.28}, "absorbed_light_that_frees_the_carrier_eV": {"HISS": 3.93, "r²SCAN": 2.33}, "doubts_on_the_cross_section": "In HSE06 the capture releases over three times its relaxation energy, where one vibration gives far too little, and other routes usually take over. The coupling along the line is very weak, as it is where symmetry forbids it, so other vibrations, or a band just past the edge, may carry the capture.", "direct_multiphonon_cross_section_at_300_K_cm²": {"HSE06": "under 1e-24", "DD-r²SCAN": "under 1e-24", "HISS": "under 1e-24", "r²SCAN": "under 1e-24"}, "in_HSE06": {"coupling_eV_per_u½Å": 0.0025, "coupling_taken_at": "Cd_Ga–Mg_Ga(0)", "Sommerfeld_factor_at_300_K": 1.0}}, "hole_capture": {"reaction": "Cd_Ga–Mg_Ga(-1) + h⁺ → Cd_Ga–Mg_Ga(0)", "centre": "attractive", "energy_released_eV": {"HSE06": 0.36, "DD-r²SCAN": 0.59, "HISS": 0.59, "r²SCAN": 0.2}, "barrier_rests_on_an_extended_curve_in": "HSE06, DD-r²SCAN, HISS and r²SCAN", "barrier_on_the_curves_eV": {"HSE06": 0.01, "DD-r²SCAN": 0.08, "HISS": 0.01, "r²SCAN": 0.0}, "Marcus's_barrier_eV": {"HSE06": 0.0, "DD-r²SCAN": 0.03, "HISS": 0.0, "r²SCAN": 0.0}, "emitted_light_eV": {"HISS": 0.13}, "absorbed_light_that_frees_the_carrier_eV": {"HSE06": 0.74, "DD-r²SCAN": 1.04, "HISS": 1.19, "r²SCAN": 0.38}, "doubts_on_the_cross_section": "A value over 3.2e-14 cm² passes what s-wave scattering allows at 300 K, so it only shows that the capture is very fast.", "direct_multiphonon_cross_section_at_300_K_cm²": {"HSE06": 7.9e-13, "DD-r²SCAN": 2.6e-13, "HISS": 1.2e-12, "r²SCAN": 2.5e-13}, "its_range_among_the_hybrids_in_decades": 0.7, "in_HSE06": {"coupling_eV_per_u½Å": 0.1, "coupling_taken_at": "Cd_Ga–Mg_Ga(0)", "Sommerfeld_factor_at_300_K": 12.0, "coefficient_at_300_K_cm³_per_s": 8e-06, "cross_section_cm²": {"150 K": 1.5e-12, "450 K": 5.4e-13}, "its_activation_energy_near_300_K_eV": -0.02}}, "agreement_between_methods": {"the_level_lies": {"in the gap's lower half": "HSE06, DD-r²SCAN, HISS and r²SCAN"}, "the_lower_barrier_on_the_curves_is": {"the hole's": "HSE06, DD-r²SCAN, HISS and r²SCAN"}, "the_electron's_capture_is": {"inverted": "HSE06, DD-r²SCAN, HISS and r²SCAN"}, "the_hole's_capture_is": {"inverted": "HSE06, DD-r²SCAN, HISS and r²SCAN"}, "range_of_λ_among_the_hybrids_as_percent_of_its_mean": 52}, "atoms_in_HSE06": {"orbital_that_takes_the_carrier": "By Löwdin's projections at x = 0.5 and one k-point, which can make like atoms differ, it has 34% on N7 (mostly p), 7% on N6 (mostly p), 6% on N8 (mostly p) and 5% on N5 (mostly p), and 11% on the half of the atoms that is furthest from the defect.", "bonds_and_near_distances_that_change_most_Å_from_0_to_-1": ["N7–Cd1 2.215 → 2.140", "Ga2–N7 1.959 → 1.909", "N7–Ga1 1.956 → 1.909", "Ga3–N7 1.959 → 1.915", "N4–Cd1 2.211 → 2.246", "N5–Cd1 2.122 → 2.154"], "columns": "atom | place at x = 0, in Å from the defect's middle | move to x = 1, in Å | moments at x = 0 and 1, in μB | Bader charges likewise", "nearest_atoms": ["Mg1 | 0.84 0.48 1.32 | -0.01 -0.01 -0.02 | 0.02 0.02 | 1.69 1.69", "Cd1 | -0.84 -0.48 -1.32 | 0.05 0.03 -0.01 | 0.14 0.07 | 1.05 1.02", "N1 | 0.77 2.39 0.65 | 0.00 0.00 -0.01 | 0.00 0.00 | -1.80 -1.81", "N2 | 2.45 -0.53 0.65 | 0.00 0.00 -0.01 | 0.00 0.00 | -1.80 -1.81", "N3 | 0.76 0.44 3.35 | 0.00 0.00 -0.01 | 0.05 0.04 | -1.78 -1.78", "N4 | -0.91 -0.52 0.89 | -0.02 -0.01 0.02 | 0.57 0.57 | -1.41 -1.42", "N5 | -0.80 -2.51 -1.96 | -0.02 -0.01 0.01 | 0.11 0.05 | -1.59 -1.63", "N6 | -2.57 0.56 -1.96 | -0.02 -0.02 0.01 | 0.13 0.05 | -1.58 -1.63", "N7 | 0.99 0.57 -1.98 | -0.01 -0.01 0.01 | 0.46 0.01 | -1.39 -1.65", "Ga1 | 0.78 2.37 -1.25 | 0.03 -0.04 -0.02 | 0.01 0.00 | 1.68 1.69", "Ga2 | 2.45 -0.52 -1.25 | -0.02 0.05 -0.03 | 0.01 0.00 | 1.68 1.69", "Ga3 | 0.80 0.46 -3.93 | 0.01 0.01 0.06 | 0.01 0.00 | 1.69 1.68", "N8 | 3.99 0.45 -1.93 | 0.03 0.00 0.00 | 0.06 0.00 | -1.66 -1.69"]}, "curves_in_HSE06": {"columns": "x | Q in u½Å | the cell's energy in eV above its own minimum, of Cd_Ga–Mg_Ga(0) | of Cd_Ga–Mg_Ga(-1). Brackets mark a point that the curve leaves out, as one charge's electrons are changing their state there or before it, and a dash one that wasn't obtained.", "points": ["-4.03 | -5.00 | 2.590 | –", "-2.96 | -3.67 | 1.396 | –", "-1.96 | -2.43 | 0.606 | –", "-1.03 | -1.27 | 0.162 | (0.790)", "0.00 | 0.00 | 0.000 | 0.231", "0.25 | 0.31 | 0.009 | 0.131", "0.50 | 0.62 | 0.032 | 0.059", "0.75 | 0.93 | 0.068 | 0.015", "1.00 | 1.24 | (0.113) | 0.000", "1.77 | 2.19 | (0.339) | 0.147", "2.55 | 3.16 | (0.817) | 0.612", "3.31 | 4.11 | – | 1.413", "4.09 | 5.08 | – | 2.615"]}, "host_crystal": {"primitive_cell_Å": ["3.1839 0.0000 0.0000", "-1.5920 2.7574 0.0000", "0.0000 0.0000 5.1846"], "supercell_matrix": [[3, -1, 1], [-2, -3, 2], [1, -2, -2]], "nearest_image_Å": 12.6, "means_over_directions_in_r²SCAN": {"optical_permittivity": 5.43, "static_permittivity": 9.95, "mean_longitudinal_optical_phonon_meV": 91}, "masses_of_one_band_and_valley_in_HSE06": {"electron": {"density_of_states": 0.2, "harmonic_mean": 0.2}, "hole": {"density_of_states": 1.4, "harmonic_mean": 0.51}}}, "run_times": ["HSE06 relaxation and search for lower electronic states in our DFT code, 3 runs (156 atoms): 26 to 45 s each on one H100.", "HSE06 in our DFT code: both charges' relaxations, the points of both curves, and the searches for lower electronic states (156 atoms): 204 s on one H100.", "HSE06 relaxation of the perfect supercell, and band edges in the primitive cell, in our DFT code (156 atoms): 19 s on one H200.", "HSE06 electron–phonon couplings with the band edges in our DFT code (156 atoms): 171 s on one H100.", "DD-r²SCAN in our DFT code: both charges' relaxations, the points of both curves, and the searches for lower electronic states (156 atoms): 253 s on one H100.", "DD-r²SCAN relaxation of the perfect supercell, and band edges in the primitive cell, in our DFT code (156 atoms): 17 s on one H200.", "HISS in our DFT code: both charges' relaxations, the points of both curves, and the searches for lower electronic states (156 atoms): 267 s on one H100.", "HISS relaxation of the perfect supercell, and band edges in the primitive cell, in our DFT code (156 atoms): 28 s on one H200.", "r²SCAN in our DFT code: both charges' relaxations, the points of both curves, and the searches for lower electronic states (156 atoms): 929 s on 32 vCPUs (AMD EPYC 9755).", "r²SCAN relaxation of the perfect supercell, and band edges in the primitive cell, in our DFT code (156 atoms): 12 s on one H200."]}